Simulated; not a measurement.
{"formula": "MgVP4O12", "space_group": "C2/c", "property": "effective masses", "method": {"name": "r²SCAN+U without spin–orbit coupling or phonons, as the bare bands' conductivity masses, averaged over each edge's carriers at 300 K", "program": "The DFT code and BoltzTraP2 26.3.1"}, "notes": ["A carrier's mass is the harmonic mean over directions.", "The distance to the next band is the least at one k-point, among the states within 0.1 eV of the edge.", "A density-of-states mass is that of one band with both spins which would hold as many carriers.", "The moments are held in their order, which a real crystal may have lost at 300 K. Another order, even of nearly the same energy, can halve or double a heavy mass.", "Values are capped at 50 mₑ. A heavier mass is only rough, and the interpolation's noise can make it far too light.", "These masses can depend strongly on the U, and with the same U two codes differed by a quarter in one of our tests. Real carriers in such a crystal may hop as small polarons, which are left out.", "The remaining notes are on the crystal's structure and ground state.", "In our tests on oxides, the gap in r²SCAN with a U missed measured ones by 0.5 eV on average, and was about as often too wide as too narrow.", "r²SCAN+U can choose the wrong magnetic order, or give one to a crystal that really has none."], "caution": "Some of these results are doubtful; see the notes after them.", "structure": {"cell": {"a": 11.82, "b": 8.289, "c": 10.165, "beta": 119.17}, "sites": [["Mg", "4e", 0, 0.5489, 0.25], ["V", "4c", 0.25, 0.25, 0], ["P", "8f", 0.01, 0.2397, 0.479], ["P", "8f", 0.1967, 0.0105, 0.6933], ["O", "8f", 0.0279, 0.379, 0.4021], ["O", "8f", 0.0443, 0.2641, 0.9152], ["O", "8f", 0.0757, 0.1067, 0.1439], ["O", "8f", 0.1454, 0.1483, 0.5671], ["O", "8f", 0.1995, 0.423, 0.8236], ["O", "8f", 0.2309, 0.0759, 0.8424]], "relaxed_in": "r²SCAN+U (U = 1 eV on V)", "starting_structure": "a calculated one from the Materials Project"}, "values": {"electron_mass_mₑ": 0.53, "electron_masses_by_direction_mₑ": {"at 15° from the normal to the bc plane": 0.5, "along b": 0.52, "at 15° from c": 0.58}, "electron_density_of_states_mass_mₑ": 0.34, "effective_density_of_conduction_states_at_300_K_per_cm3": 4.9e+18, "conduction_bottom_at": "Γ", "distance_to_the_next_conduction_band_of_its_spin_eV": 0.61, "distance_to_the_conduction_bottom_of_the_other_spin_eV": 0.09, "hole_mass_mₑ": 13, "hole_masses_by_direction_mₑ": {"along c": 7.2, "along b": 11, "normal to the bc plane": "over 50"}, "hole_density_of_states_mass_mₑ": 8.4, "effective_density_of_valence_states_at_300_K_per_cm3": 6.1e+20, "valence_top_at": "Γ", "distance_to_the_next_valence_band_of_its_spin_eV": 0.0, "distance_to_the_valence_top_of_the_other_spin_eV": "over 3"}, "ground_state": {"method": "r²SCAN+U", "program": "dft", "energy_above_hull_meV_per_atom": 8, "magnetic_order": "ferromagnetic", "kind_of_order_is_decided_in_this_method": false}, "notes_on_the_results": {"notes": ["Holes, whose edge lies at Γ: 7.15 mₑ along c, 11.2 along b and 650 normal to the bc plane, with a harmonic mean of 13.0. Their density-of-states mass, that of one band with both spins which would hold as many carriers as all their valleys do, is 8.35 mₑ. At the edge's own wavevector, the next band of its spin lies 0.08 eV lower. Among the states within 0.1 eV of the edge, that vertical distance falls to zero. The other spin's edge lies about 3.63 eV lower.", "The remaining notes are on the crystal's structure and ground state.", "The magnetic order is undecided, since the lowest states are too close to rank with confidence."], "on_the_method": {"known_error": "We have no test on magnets or on bands as narrow as its holes', whose masses depend strongly on the functional and the U, and whose real carriers often hop as small polarons."}}, "run_times": {"this_property": ["r²SCAN+U single point with band energies, 5 runs (36 atoms, 120 k-points, spin-polarised): from 55 s (bands at 42 k-points) to 3.0 min (bands at 320 k-points) on 16 vCPUs (AMD EPYC), summing to 9.2 min.", "BoltzTraP2, band interpolation and Boltzmann transport (36 atoms, 8 bands, 365 irreducible k-points): 5 s on 4 vCPUs (AMD EPYC).", "Together these used 2.5 vCPU-hours."]}}